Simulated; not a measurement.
{"formula": "AcBi2O4Br", "space_group": "P4/mmm", "property": "effective masses", "method": {"name": "r²SCAN without spin–orbit coupling or phonons, as the bare bands' conductivity masses, averaged over each edge's carriers at 300 K", "program": "The DFT code and BoltzTraP2 26.3.1", "known_error": "Without spin–orbit coupling, masses in compounds of Tl, Pb, Bi, Po or At can be far off, and in our tests on two lead chalcogenides were about four times the measured ones or more."}, "notes": ["A carrier's mass is the harmonic mean over directions.", "The distance to the next band is the least at one k-point, among the states within 0.1 eV of the edge.", "Spin–orbit coupling on its heavy atoms can change the masses markedly.", "The remaining notes are on the crystal's structure and ground state.", "The gap in r²SCAN is typically 20 to 30% too narrow, by our tests.", "With spin–orbit coupling a gap in r²SCAN is usually too narrow, so it needn't be nearer the real one than the gap without."], "values": {"electron_mass_mₑ": 0.29, "electron_masses_by_direction_mₑ": {"in the ab plane": 0.23, "along c": 0.69}, "electron_density_of_states_mass_mₑ": 0.32, "effective_density_of_conduction_states_at_300_K_per_cm3": 4.6e+18, "conduction_bottom_at": "Γ", "distance_to_the_next_conduction_band_eV": 1.9, "hole_mass_mₑ": 1.2, "hole_masses_by_direction_mₑ": {"in the ab plane": 1.0, "along c": 1.6}, "hole_density_of_states_mass_mₑ": 2.1, "effective_density_of_valence_states_at_300_K_per_cm3": 7.5e+19, "valence_top_at": "R", "distance_to_the_next_valence_band_eV": 0.33}, "structure": {"cell": {"a": 4.022, "c": 9.524}, "sites": [["Bi", "2g", 0, 0, 0.2777], ["Ac", "1c", 0.5, 0.5, 0], ["O", "4i", 0, 0.5, 0.1681], ["Br", "1d", 0.5, 0.5, 0.5]], "relaxed_in": "r²SCAN", "starting_structure": "a calculated one from the Alexandria database"}, "ground_state": {"method": "r²SCAN", "program": "dft", "energy_above_hull_meV_per_atom": 0, "magnetic_order": "none"}, "run_times": {"this_property": ["r²SCAN single point with band energies, 3 runs (8 atoms, 64 k-points): from 14 s (bands at 42 k-points) to 28 s (bands at 190 k-points) on 4 vCPUs (Intel Xeon), summing to 61 s.", "r²SCAN single point with band energies, 3 runs (8 atoms, 64 k-points): from 10 s (bands at 253 k-points) to 16 s (bands at 320 k-points) on 16 vCPUs (Intel Xeon), summing to 37 s.", "BoltzTraP2, band interpolation and Boltzmann transport (8 atoms, 4 bands, 515 irreducible k-points): 20 s on 4 vCPUs (AMD EPYC).", "Together these used 15 vCPU-minutes."]}}